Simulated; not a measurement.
{"formula": "CaPt2InSn", "space_group": "P4/nmm", "property": "relaxed structure and formation energy", "method": {"name": "r²SCAN", "program": "our DFT code", "known_error": "On alloys and other crystals with few anions or none in our tests, it missed measured formation enthalpies by 0.05 eV per atom and volumes by 1.5% on average. Its competing phases and elements may have used any of our builds. Put on one zero, their energies agreed within 0.13 meV per atom in nine of ten, but about one magnetic run in fifty ended in another state."}, "notes": ["The values with spin–orbit coupling rest on a further run, with no atom moved. All the others leave it out. In our tests on six compounds, our DFT code and VASP differed by 0.01 eV per atom on average in the coupling's effect on the formation energy.", "The hull is built from a list of measured and predicted phases of these elements, in the same method. Most of those were relaxed by a learned potential and then loosely by DFT, which in a few left the potential's cell as it was.", "In our tests the cohesive energies of 22 transition metals missed by 0.4 eV per atom on average, and a compound carries its elements' errors in proportion.", "The states at the Fermi level are averaged over about 0.1 eV.", "A label such as Pt1 counts that element's sites, in the structure's order.", "The formation energy is relative to fcc Ca, fcc Pt, tetragonal In and grey Sn.", "Our list of phases has no other structure of this formula, so none was compared.", "r²SCAN puts grey tin, the reference for Sn, about 0.1 eV per atom too far below white tin, the metal (against the real difference in Mehl et al., arXiv:2010.07168). So a metal's formation energy can be about 0.1 eV too high for each Sn atom, as our fit to measured intermetallics also finds, with a wide scatter. That changes its energy above the hull only where elemental Sn is a competing phase."], "structure": {"origin_choice": 2, "cell": {"a": 4.439, "c": 11.255}, "sites": [["Ca", "2c", 0.25, 0.25, 0.2449], ["Pt", "2a", 0.75, 0.25, 0], ["Pt", "2c", 0.25, 0.25, 0.6412], ["In", "2b", 0.75, 0.25, 0.5], ["Sn", "2c", 0.25, 0.25, 0.8712]], "relaxed_in": "r²SCAN", "before_relaxation": {"source": "a guess, made by putting other elements into a known structure and scaling its cell", "space_group": "P4/nmm", "origin_choice": 2, "cell": {"a": 4.545, "c": 10.918}, "sites": [["Ca", "2c", 0.25, 0.25, 0.2353], ["Pt", "2a", 0.75, 0.25, 0], ["Pt", "2c", 0.25, 0.25, 0.6552], ["In", "2b", 0.75, 0.25, 0.5], ["Sn", "2c", 0.25, 0.25, 0.8853]]}}, "values": {"formation_energy_eV_per_atom": -0.793, "energy_above_hull_meV_per_atom": 58, "cohesive_energy_eV_per_atom": 4.61, "band_gap_eV": 0.0, "states_at_fermi_level_per_eV_per_atom": 0.5, "unenhanced_sommerfeld_coefficient_mJ_per_K2_per_mol_of_atoms": 1.19, "density_g_per_cm3": 9.94, "volume_Å3_per_atom": 22.18, "magnetic_order": "none", "formation_energy_with_spin_orbit_eV_per_atom": -0.763, "band_gap_with_spin_orbit_eV": 0.0, "states_at_fermi_level_with_spin_orbit_per_eV_per_atom": 0.51, "dimensions_of_bonding": 3, "is_polar": false, "nearest_neighbours_Å": {"Pt–Sn": 2.59, "Pt–In": 2.73, "Ca–Pt": 3.39}, "neighbours": {"Ca": "8 Pt (4 at 3.39 and 4 at 3.54 Å), 4 Sn at 3.40 Å and 4 In at 3.63 Å", "Pt1": "4 Sn at 2.65 Å, 4 Pt at 3.14 Å and 4 Ca at 3.54 Å", "Pt2": "1 Sn at 2.59 Å, 4 In at 2.73 Å and 4 Ca at 3.39 Å", "In": "4 Pt at 2.73 Å, 4 In at 3.14 Å and 4 Ca at 3.63 Å [distorted cuboctahedron]", "Sn": "5 Pt (1 at 2.59 and 4 at 2.65 Å) and 4 Ca at 3.40 Å"}, "lowest_mixture_of_other_formulas": [{"formula": "CaPtSn", "space_group": "Pnma", "share_of_atoms": 0.5, "formation_energy_eV_per_atom": -1.0, "structure_is_from": "the Materials Project"}, {"formula": "PtIn2", "space_group": "Fm-3m", "share_of_atoms": 0.2, "formation_energy_eV_per_atom": -0.608, "structure_is_from": "the Materials Project"}, {"formula": "Pt3In2Sn", "space_group": "Cmcm", "share_of_atoms": 0.2, "formation_energy_eV_per_atom": -0.633, "structure_is_by_analogy": true}, {"formula": "CaPt2", "space_group": "Fd-3m", "share_of_atoms": 0.1, "formation_energy_eV_per_atom": -1.024, "structure_is_from": "the Materials Project"}], "energy_above_that_mixture_meV_per_atom": 58}, "notes_on_the_results": {"notes": ["DFT reaches this structure both by itself and after a learned potential has taken the relaxation's first steps. No distortion of lower symmetry was looked for, except any that an order of spins or orbitals brings, so the crystal may be unstable against one.", "No lower state came from starting with parallel or opposed spins."]}, "run_times": {"relaxation_and_ground_state": ["The learned potential PET-MAD, first guess at the structure, which DFT may not use (10 atoms): 8 s on 4 vCPUs (AMD EPYC).", "Our DFT code, r²SCAN single point, 9 runs: from 11 s (10 atoms, 144 k-points, light settings) to 30 s (20 atoms, 72 k-points, spin-polarised, light settings) on 4 vCPUs (Intel Xeon), summing to 3.1 min.", "Our DFT code, r²SCAN single point, 2 runs (20 atoms, 72 k-points, spin-polarised, light settings): 19 to 20 s each on 16 vCPUs (Intel Xeon).", "Our DFT code, r²SCAN relaxation (10 atoms, 192 k-points, 6 steps): 14 s on 16 vCPUs (Intel Xeon).", "Our DFT code, r²SCAN relaxation (10 atoms, 72 k-points, 5 steps): 14 s on 4 vCPUs (Intel Xeon).", "Our DFT code, r²SCAN single point with band energies (10 atoms, 196 k-points, bands at 121 k-points): 17 s on 16 vCPUs (Intel Xeon).", "Our DFT code, r²SCAN single point with density of states (10 atoms, 147 k-points, 1,176-point k-mesh for the density of states): 10 s on 16 vCPUs (Intel Xeon).", "Our DFT code, r²SCAN+SOC single point with density of states (10 atoms, 147 k-points, 1,176-point k-mesh for the density of states): 51 s on 16 vCPUs (Intel Xeon).", "Together these used 49 vCPU-minutes."]}}